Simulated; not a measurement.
{"formula": "AgInF4", "space_group": "P2_1/c", "property": "phonon spectrum", "method": {"name": "harmonic phonons by finite displacements in r²SCAN", "program": "The DFT code for the forces and phonopy 4.13 for the interpolation, with our own scripts for the force constants and sums", "known_error": "In our tests of r²SCAN on insulators without moments, the highest optical frequency at Γ, without any longitudinal shift, was typically 1.3% from the measured one (91 crystals) and the entropy at 298 K 1.2% (62), with nine in ten within about 6 and 4%, but one soft polar mode was 30% too low."}, "notes": ["The force constants are from frozen waves at 8 distinct wavevectors, on a superlattice that is at least 10 Å across.", "The LO–TO splitting is from Born charges and ε∞ found by perturbation theory with r²SCAN.", "The optical frequencies at Γ are without the shift of the longitudinal modes.", "The sums over the modes are given whether or not the crystal survives to each temperature, and leave out anharmonicity and thermal expansion.", "An instability between the calculated wavevectors could be missed, as could a weak one to a uniform strain.", "The Debye temperature is that of a Debye spectrum with the same mean frequency, and can lie far from the usual one, which rests on the sound waves.", "The dispersion's lines are in the reciprocal axes of the conventional cell, and run from Γ up to the wave that doubles the primitive cell. A point with * is interpolated, which is least sure for the lowest branches, and can make a real mode imaginary. At ζ = 0 the longitudinal modes have their shift for that direction.", "Wavevectors q are in the reciprocal axes of the conventional cell.", "The remaining notes are on the crystal's structure and ground state.", "r²SCAN puts Cu's and Ag's filled d levels too high, so such a compound's gap is typically 1 to 2 eV too narrow, and can close."], "structure": {"cell": {"a": 5.882, "b": 5.336, "c": 5.649, "beta": 97.83}, "sites": [["Ag", "2a", 0, 0, 0], ["In", "2d", 0.5, 0, 0.5], ["F", "4e", 0.1866, 0.1479, 0.3856], ["F", "4e", 0.384, 0.6804, 0.2945]], "relaxed_in": "r²SCAN", "starting_structure": "a calculated one from the Open Quantum Materials Database"}, "values": {"has_imaginary_modes": false, "highest_frequency_cm-1": 555, "optical_frequencies_at_gamma_cm-1": [29, 35, 49, 54, 80, 83, 83, 101, 128, 135, 139, 142, 147, 163, 167, 174, 182, 195, 239, 248, 269, 280, 284, 291, 310, 376, 381, 444, 462, 479, 499, 504, 533], "highest_longitudinal_frequency_at_gamma_cm-1": 555, "frequencies_at_zone_boundary_cm-1": {"q = (1/2, 1/2, 1/2)": [21, 21, 36, 36, 54, 54, 79, 79, 93, 93, 102, 102, 133, 133, 135, 135, 170, 170, 210, 210, 210, 210, 260, 260, 281, 281, 314, 314, 397, 397, 452, 452, 503, 503, 515, 515], "q = (1/2, 1/2, 0)": [25, 25, 49, 49, 58, 58, 71, 71, 85, 85, 123, 123, 132, 132, 144, 144, 165, 165, 192, 192, 216, 216, 264, 264, 280, 280, 307, 307, 413, 413, 420, 420, 504, 504, 531, 531], "q = (1/2, 0, 0)": [27, 34, 36, 47, 53, 63, 66, 82, 89, 95, 114, 124, 131, 131, 134, 142, 154, 174, 179, 187, 192, 229, 258, 267, 276, 283, 297, 335, 381, 391, 446, 462, 484, 489, 536, 545], "q = (0, 1/2, 1/2)": [27, 27, 51, 51, 58, 58, 70, 70, 101, 101, 110, 110, 133, 133, 144, 144, 154, 154, 194, 194, 237, 237, 252, 252, 272, 272, 320, 320, 398, 398, 451, 451, 504, 504, 515, 515], "q = (1/2, 0, 1/2)": [28, 28, 41, 41, 66, 66, 82, 82, 94, 94, 105, 105, 128, 128, 162, 162, 168, 168, 179, 179, 243, 243, 257, 257, 268, 268, 304, 304, 409, 409, 428, 428, 504, 504, 529, 529], "q = (0, 0, 1/2)": [29, 29, 41, 41, 68, 68, 68, 68, 102, 102, 112, 112, 139, 139, 155, 155, 167, 167, 175, 175, 234, 234, 263, 263, 278, 278, 296, 296, 415, 415, 429, 429, 503, 503, 530, 530], "q = (0, 1/2, 0)": [30, 30, 44, 44, 62, 62, 80, 80, 93, 93, 116, 116, 129, 129, 151, 151, 164, 164, 194, 194, 207, 207, 268, 268, 281, 281, 302, 302, 417, 417, 418, 418, 505, 505, 532, 532]}, "dispersion_cm-1": {"(ζ, 0, 0)": {"ζ = 0": [0, 0, 0, 29, 48, 53, 54, 83, 83, 95, 101, 128, 139, 142, 146, 151, 163, 167, 174, 182, 195, 242, 248, 269, 280, 284, 291, 339, 376, 381, 446, 462, 479, 499, 533, 552], "ζ = 1/4*": [21, 25, 34, 41, 44, 58, 68, 76, 79, 98, 105, 129, 134, 137, 140, 148, 159, 171, 177, 187, 191, 234, 254, 267, 279, 282, 294, 337, 381, 383, 446, 462, 484, 492, 535, 549], "ζ = 1/2": [27, 34, 36, 47, 53, 63, 66, 82, 89, 95, 114, 124, 131, 131, 134, 142, 154, 174, 179, 187, 192, 229, 258, 267, 276, 283, 297, 335, 381, 391, 446, 462, 484, 489, 536, 545]}, "(0, ζ, 0)": {"ζ = 0": [0, 0, 0, 34, 35, 49, 60, 80, 83, 84, 106, 128, 135, 142, 147, 150, 164, 167, 182, 195, 202, 239, 248, 269, 284, 285, 310, 315, 376, 381, 444, 479, 489, 504, 528, 533], "ζ = 1/4*": [25, 32, 34, 43, 53, 59, 62, 72, 80, 94, 109, 127, 130, 141, 147, 149, 166, 169, 186, 191, 200, 229, 257, 270, 280, 283, 307, 309, 388, 394, 437, 452, 503, 503, 529, 534], "ζ = 1/2": [30, 30, 44, 44, 62, 62, 80, 80, 93, 93, 116, 116, 129, 129, 151, 151, 164, 164, 194, 194, 207, 207, 268, 268, 281, 281, 302, 302, 417, 417, 418, 418, 505, 505, 532, 532]}, "(0, 0, ζ)": {"ζ = 0": [0, 0, 0, 29, 35, 55, 55, 83, 83, 90, 101, 128, 139, 142, 144, 163, 164, 167, 174, 182, 195, 248, 269, 280, 284, 287, 291, 315, 376, 381, 462, 477, 479, 499, 527, 533], "ζ = 1/4*": [19, 26, 36, 42, 53, 54, 62, 82, 83, 91, 105, 124, 136, 148, 149, 159, 163, 169, 171, 186, 202, 251, 262, 270, 282, 285, 291, 306, 388, 397, 448, 453, 497, 500, 528, 532], "ζ = 1/2": [29, 29, 41, 41, 68, 68, 68, 68, 102, 102, 112, 112, 139, 139, 155, 155, 167, 167, 175, 175, 234, 234, 263, 263, 278, 278, 296, 296, 415, 415, 429, 429, 503, 503, 530, 530]}}, "density_of_states": {"bin_width_cm-1": 40, "percent_of_modes": [8, 14, 10, 14, 10, 5, 10, 7, 1, 3, 5, 3, 7, 5]}, "mean_frequency_cm-1": 221, "mean_frequency_by_element_cm-1": {"Ag": 77, "In": 177, "F": 268}, "debye_temperature_of_the_mean_frequency_K": 424, "widest_gap_cm-1": 34, "branch_groups": [{"branches": 28, "range_cm-1": [0, 342], "kinetic_energy_percent": {"F": 60, "Ag": 21, "In": 19}}, {"branches": 8, "range_cm-1": [376, 555], "kinetic_energy_percent": {"F": 92}}], "zero_point_energy_meV_per_atom": 41.1, "vibrational_free_energy_meV_per_atom": {"50 K": 40, "100 K": 35, "200 K": 16, "298 K": -13, "600 K": -143, "1000 K": -373}, "vibrational_entropy_J_per_K_mol_atoms": {"50 K": 5.5, "100 K": 12.7, "200 K": 24.2, "298 K": 32.5, "600 K": 48.8, "1000 K": 61.2}, "isochoric_heat_capacity_J_per_K_mol_atoms": {"50 K": 7.5, "100 K": 13.5, "200 K": 19.5, "298 K": 22.0, "600 K": 24.1, "1000 K": 24.6}, "isochoric_specific_heat_at_298_K_J_per_g_K": 0.442, "mean_on_site_force_constant_N_per_m": {"Ag": 61, "In": 334, "F": 106}, "rms_displacement_along_one_axis_at_298_K_Å": {"Ag": 0.201, "In": 0.107, "F": 0.155}, "rms_displacement_along_one_axis_at_0_K_Å": {"Ag": 0.057, "In": 0.039, "F": 0.072}, "rms_displacement_by_axis_at_298_K_Å": {"Ag": {"a": 0.227, "b": 0.209, "c": 0.169}, "In": {"a": 0.122, "b": 0.099, "c": 0.101}, "F": {"a": 0.159, "b": 0.155, "c": 0.152}}}, "ground_state": {"method": "r²SCAN", "program": "dft", "energy_above_hull_meV_per_atom": 18, "magnetic_order": "none"}, "notes_on_the_results": {"notes": ["The zone's boundary is listed only where a wave doubles the cell. The softest mode there has 89% of its kinetic energy on Ag. Ag moves furthest."]}, "run_times": {"this_property": ["r²SCAN single point, 25 runs (12 atoms, 128 k-points): 17 to 26 s each on 4 vCPUs (AMD EPYC), summing to 9.2 min.", "r²SCAN single point, 67 runs (24 atoms): from 12 s to 22 s (both of those: 64 k-points) on 16 vCPUs, summing to 18 min.", "r²SCAN DFPT permittivity and Born charges with their ground state (12 atoms, 126 k-points, further k-points of its own for the field's response): 63 s on 16 vCPUs (AMD EPYC).", "phonopy, phonon spectrum and thermal properties from given force constants (12 atoms): 4 s on 4 vCPUs (AMD EPYC).", "phonopy, phonon density of states from given force constants (12 atoms): 3 s on 4 vCPUs (AMD EPYC).", "phonopy, phonon dispersion from given force constants (12 atoms): 2 s on 4 vCPUs (AMD EPYC).", "Together these used 5.8 vCPU-hours."]}}